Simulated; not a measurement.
{"formula": "Y2Co3Sn5", "space_group": "Cmc2_1", "property": "Bader charges", "method": {"name": "r²SCAN, with Bader's analysis of the density", "program": "our DFT code", "known_error": "In our tests on over 100 crystals, our DFT code's and VASP's mean charges of an element differed by 0.01 e in the median, and by about 0.3 e at most, in perchlorates, where our DFT code's match a calculation with all the electrons."}, "notes": ["Sites are numbered by element in the order of the structure's list, and are given only where an element's atoms differ by 0.05 e or more.", "A Bader charge is not an oxidation state: in a salt it's usually smaller, and in an alloy it also counts how the atoms share the space.", "Our own script averages the atoms' charges, and gives any maximum of the density on a bond between two like atoms of a non-metal or metalloid to those atoms.", "Electrons between the atoms, as in an electride, count as an atom's unless the density has a maximum there.", "The values leave out spin–orbit coupling.", "The remaining notes are on the crystal's structure and ground state.", "r²SCAN puts the magnetic metals Cr, Fe and Co too low in energy beside many of their compounds, so one that has been made can seem unstable, most of all where that element is among its competing phases.", "r²SCAN can give a metal moments that are too large, or that the real one lacks, and can choose the wrong order."], "caution": "The crystal's structure or ground state is in some doubt; see the notes after the results.", "values": {"mean_charges_e": {"Y": 1.6, "Co": -0.67, "Sn": -0.24}, "charges_of_unlike_sites_e": {"Co1": -0.75, "Co2": -0.58, "Co3": -0.69, "Sn1": -0.4, "Sn2": -0.11, "Sn3": -0.27, "Sn4": 0.01, "Sn5": -0.42}, "mean_basin_volumes_Å3": {"Y": 15.7, "Co": 16.5, "Sn": 23.3}}, "structure": {"cell": {"a": 4.264, "b": 25.959, "c": 7.134}, "sites": [["Y", "4a", 0, 0.0258, 0], ["Y", "4a", 0, 0.3273, 0.0161], ["Co", "4a", 0, 0.1062, 0.7414], ["Co", "4a", 0, 0.2776, 0.5236], ["Co", "4a", 0, 0.4502, 0.778], ["Sn", "4a", 0, 0.0943, 0.377], ["Sn", "4a", 0, 0.2036, 0.8127], ["Sn", "4a", 0, 0.2133, 0.2335], ["Sn", "4a", 0, 0.3785, 0.4966], ["Sn", "4a", 0, 0.4514, 0.1653]], "relaxed_in": "r²SCAN", "starting_structure": "a calculated one from the Alexandria database"}, "ground_state": {"method": "r²SCAN", "program": "our DFT code", "energy_above_hull_meV_per_atom": 83, "magnetic_order": "antiferromagnetic"}, "notes_on_the_results": {"notes": ["The remaining notes are on the crystal's structure and ground state.", "Learned potentials relaxed some other structures of this formula and put them higher, and DFT didn't calculate them, so one may still be lower.", "In its magnetic order, a distortion shifts atoms by up to 0.02 Å, which is averaged out in the structure that is given."]}, "run_times": {"this_property": ["Our DFT code, r²SCAN single point with Bader charges (40 atoms, 144 k-points, spin-polarised): 43 min on 16 vCPUs (Intel Xeon)."]}}